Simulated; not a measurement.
{"formula": "Zn2In2Ga15", "space_group": "R-3m", "property": "relaxed structure and formation energy", "method": {"name": "r²SCAN", "program": "dft", "known_error": "On alloys and other crystals with few anions or none in our tests, it missed measured formation enthalpies by 0.05 eV per atom and volumes by 1.5% on average. Its competing phases and elements may have used any of our builds. Put on one zero, their energies agreed within 0.13 meV per atom in nine of ten, but about one magnetic run in fifty ended in another state."}, "notes": ["DFT took every step of the relaxation. No distortion of lower symmetry was looked for, except any that an order of spins or orbitals brings, so the crystal may be unstable against one.", "The hull is built from a list of measured and predicted phases of these elements, in the same method. Most of those were relaxed by a learned potential and then loosely by DFT, which in a few left the potential's cell as it was.", "The states at the Fermi level are averaged over about 0.1 eV.", "A label such as Ga1 counts that element's sites, in the structure's order.", "The formation energy is relative to hcp Zn, tetragonal In and α-Ga.", "Our list of phases has no other structure of this formula, so none was compared."], "caution": "Some of these results are doubtful; see the notes after them.", "structure": {"cell": {"a": 9.409, "c": 14.599}, "sites": [["Zn", "6c", 0, 0, 0.1951], ["In", "6c", 0, 0, 0.3921], ["Ga", "9d", 0.5, 0, 0.5], ["Ga", "18f", 0.2674, 0, 0], ["Ga", "18h", 0.1713, 0.8287, 0.4394]], "relaxed_in": "r²SCAN", "before_relaxation": {"source": "a calculated one from the Alexandria database", "space_group": "R-3m", "cell": {"a": 9.102, "c": 15.958}, "sites": [["Zn", "6c", 0, 0, 0.114], ["In", "6c", 0, 0, 0.3096], ["Ga", "9d", 0.5, 0, 0.5], ["Ga", "18f", 0.2846, 0, 0], ["Ga", "18h", 0.1448, 0.8552, 0.4523]]}}, "values": {"formation_energy_eV_per_atom": 0.137, "energy_above_hull_meV_per_atom": 139, "cohesive_energy_eV_per_atom": 2.51, "band_gap_eV": 0.0, "states_at_fermi_level_per_eV_per_atom": 0.4, "unenhanced_sommerfeld_coefficient_mJ_per_K2_per_mol_of_atoms": 0.94, "density_g_per_cm3": 6.26, "volume_Å3_per_atom": 19.64, "magnetic_order": "none", "dimensions_of_bonding": 3, "is_polar": false, "nearest_neighbours_Å": {"Ga–Ga": 2.52, "Zn–Ga": 2.68, "In–Ga": 2.88}, "neighbours": {"Zn": "6 Ga (3 at 2.68 and 3 at 2.75 Å) and 1 In at 2.88 Å", "In": "3 Ga at 2.88 Å, 1 Zn at 2.88 Å and 1 In at 3.15 Å", "Ga1": "2 Zn at 2.75 Å and 8 Ga (4 at 2.79 and 4 at 2.82 Å)", "Ga2": "6 Ga (2 at 2.52, 2 at 2.68 and 2 at 2.79 Å)", "Ga3": "1 Zn at 2.68 Å, 7 Ga at 2.68 to 3.31 Å and 1 In at 2.88 Å"}, "lowest_mixture_of_other_formulas": [{"formula": "Ga", "share_of_atoms": 0.789}, {"formula": "ZnIn2", "space_group": "Fm-3m", "share_of_atoms": 0.158, "formation_energy_eV_per_atom": -0.011, "structure_is_from": "Alexandria"}, {"formula": "Zn", "share_of_atoms": 0.053}], "energy_above_that_mixture_meV_per_atom": 139}, "notes_on_the_results": {"notes": ["The crystal's relaxation moved far from the starting structure.", "Started from a learned potential's guess instead, DFT relaxes the crystal into another form, which isn't clearly lower.", "No moments survive from a start with parallel spins."]}, "run_times": {"relaxation_and_ground_state": ["The learned potential PET-MAD, first guess at the structure, which DFT may not use (19 atoms): 10 s on 4 vCPUs (AMD EPYC).", "r²SCAN single point, 5 runs (19 atoms): from 10 s (80 k-points, light settings) to 18 s (80 k-points, spin-polarised, light settings) on 4 vCPUs (AMD EPYC), summing to 64 s.", "r²SCAN single point, 3 runs (19 atoms): from 10 s to 16 s (both of those: 7×7×7 k-mesh) on 16 vCPUs, summing to 37 s.", "r²SCAN relaxation, 5 runs (19 atoms): from 11 s (50 k-points, 2 steps) to 32 s (7×7×7 k-mesh, 6 steps) on 16 vCPUs (Intel Xeon), summing to 1.7 min.", "r²SCAN single point with band energies (19 atoms, 175 k-points, bands at 101 k-points): 18 s on 16 vCPUs (Intel Xeon).", "Together these used 46 vCPU-minutes."]}}